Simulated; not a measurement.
{"material": "amorphous Nb₂O₅", "defect": "Zr in place of Nb", "method": "These results are calculated by density functional theory, in the hybrid HSE06 unless a key names another functional. The film is modelled by 6 periodic cells, with no surface, which were chosen from 8 for a low energy and a wide gap. First the learned potential PET-MAD-S 1.6 quenched them from the melt at about 60 K/ps, with springs to keep hot anions from pairing. r²SCAN then aged each by keeping whichever of over 100 local disturbances lowered it, and r²SCAN+rVV10 relaxed it to zero stress. Plain r²SCAN then relaxed its atoms once more. Each site is a random Nb atom of a cell. The film only relaxes about the defect, and isn't melted or annealed with it, so an impurity that was there during growth may be bonded otherwise. Our plane-wave PAW DFT code relaxed each charge at fixed volume and spin, first in r²SCAN (500 eV) from distorted starts and from the neighbouring charges' structures, and then in HSE06 (450 eV) from the best of those, at Γ. Spin–orbit coupling and zero-point motion are left out. Charged cells have Kumagai and Oba's correction, and vertical levels that of Gake et al., both in our own code, with the film's dielectric constants from perturbation theory in r²SCAN, at Γ in one to three of its cells.", "known_error": "In our tests, mostly on vacancies, H and main-group guests in oxides and nitrides, a site's thermodynamic level in HSE06 moved by 0.05 eV in VASP at the same structures (root mean square), by 0.2 in a cell four times as large, and by 0.2 with 60% more starts, which moved a mean of six sites by 0.1. Most hardly moved, and a few by 1 eV or more. Those starts moved HSE06's vertical levels by 0.4 eV, and formation energies in both HSE06 and r²SCAN by 0.2, apart from two sites in Si₃N₄. Where we compared them, HSE06's gaps of such cells lay from about 1.5 eV under measured ones (SiO₂ and AlN) to about 1 over (Nb₂O₅), so whether a level near an edge is in a real film's gap isn't settled.", "check_against_measurements": "In HSE06, eleven vertical levels in amorphous oxides were 0.9 eV from measured absorption, photoemission and detrapping energies (root mean square), which misses our bar of 0.6, though an absorption also has the attraction that these leave out. The error in a change was 1.2 eV, against 2.1 for predicting none. HSE06's thermodynamic levels in two silicate glasses failed against redox potentials in melts: under 80% of pairs were in order, and changes were worse than predicting none. A melt compensates each charge and these cells don't, and the errors follow the defect's charge, by about 1 eV for each unit.", "warnings": ["Some of these results are doubtful; see the notes after them."], "definitions": "A level is the Fermi level at which two relaxed charges are equal in energy, whatever barrier lies between them. A vertical level keeps the atoms of its first charge, and has no attraction between electron and hole. Each method's edges are its own highest filled and lowest empty levels of the same cell with nothing added. They can be tail states, and they and the film's own traps can lie on the miscoordinated atoms that a fast quench leaves. U is the level at which a charge gains an electron less that at which it loses one. It is given only at sites where every carrier is on or beside the defect, and the spin on the Zr changes in both steps with no bond between anions made or broken, so its mean needn't be the difference of the mean levels. A carrier counts as spread if under about half of it lies in a sphere of 15 atoms' volume. So small a cell can't hold a shallow, hydrogen-like state. A state with no unpaired electron is spin-restricted. Each method has its own state of each charge, which is the lowest that it found, except that one with a spread carrier has to be 0.7 eV lower to count, and one with a carrier trapped elsewhere 0.5 eV. Charges that weren't tried can be lower, as the film itself can trap further carriers. A bond is any contact within 0.45 Å of the covalent radii's sum that no third atom bridges at over 80°. Formation energies have the Fermi level at the method's own valence edge, and exchange atoms with ω-Zr and bcc Nb. They leave out what the glass itself gained, where undoing the defect shows a gain. If the Zr held all the change, its formal valence would be the charge plus 5.", "charges_tried": ["0", "−1", "−2"], "sites": 6, "levels": [{"charges": "0/−1", "above_valence_edge_in_hse06_ev": {"mean": 1.09, "standard_deviation": 0.18, "sites": 6}, "below_conduction_edge_in_hse06_ev": {"mean": 3.22, "standard_deviation": 0.13, "sites": 6}, "above_valence_edge_by_site_in_hse06_ev": [1.14, 0.85, 1.37, 1.09, 1.11, 0.97], "above_valence_edge_in_r2scan_ev": {"mean": 0.47, "standard_deviation": 0.12, "sites": 6}, "notes_on_hse06": ["At all 6 sites the spin changes on the atoms beside the Zr, and hardly on the Zr itself."]}, {"charges": "−1/−2", "above_valence_edge_in_hse06_ev": {"mean": 3.93, "standard_deviation": 0.17, "sites": 6}, "below_conduction_edge_in_hse06_ev": {"mean": 0.38, "standard_deviation": 0.1, "sites": 6}, "above_valence_edge_by_site_in_hse06_ev": [3.75, 3.86, 4.23, 3.96, 3.93, 3.84], "above_valence_edge_in_r2scan_ev": {"mean": 3.15, "standard_deviation": 0.11, "sites": 6}, "notes_on_hse06": ["At all 6 sites a carrier lies mainly on the film's atoms beyond the defect's first neighbours at charge −2, in a trap that the film has anyway or that the defect made."]}], "vertical_levels": [{"from_charge": "0", "to_charge": "−1", "above_valence_edge_in_hse06_ev": {"mean": 2.86, "standard_deviation": 0.22, "sites": 6}, "below_conduction_edge_in_hse06_ev": {"mean": 1.45, "standard_deviation": 0.17, "sites": 6}, "above_valence_edge_by_site_in_hse06_ev": [2.91, 2.61, 3.23, 2.86, 2.88, 2.65]}], "states_in_hse06": [{"charge": "0", "sites_by_where_its_carriers_lie": {"on or beside the defect": 6}, "sites_where_it_is_the_lowest_of_the_charges_tried_somewhere_in_the_gap": 6, "sites_by_unpaired_electrons": {"1": 6}, "sites_by_element_with_most_spin": {"O": 6}, "spin_on_the_added_Zr_where_the_state_has_unpaired_electrons": {"mean": -0.01, "standard_deviation": 0.0, "sites": 6}, "bonds_of_the_added_Zr": {"O": {"mean_number": 5.8, "mean_length_angstrom": 2.11}}, "formation_energy_in_r2scan_ev": {"mean": 0.25, "standard_deviation": 0.32, "sites": 6}}, {"charge": "−1", "sites_where_it_is_the_lowest_of_the_charges_tried_somewhere_in_the_gap": 6, "sites_by_unpaired_electrons": {"0": 6}, "bonds_of_the_added_Zr": {"O": {"mean_number": 5.8, "mean_length_angstrom": 2.11}}, "formation_energy_in_r2scan_ev": {"mean": 0.71, "standard_deviation": 0.23, "sites": 6}}, {"charge": "−2", "sites_by_where_its_carriers_lie": {"some trapped elsewhere in the film": 6}, "sites_where_it_is_the_lowest_of_the_charges_tried_somewhere_in_the_gap": 6, "sites_by_unpaired_electrons": {"1": 6}, "sites_by_element_with_most_spin": {"Nb": 6}, "spin_on_the_added_Zr_where_the_state_has_unpaired_electrons": {"mean": 0.0, "standard_deviation": 0.0, "sites": 6}, "bonds_of_the_added_Zr": {"O": {"mean_number": 6.0, "mean_length_angstrom": 2.12}}, "formation_energy_in_r2scan_ev": {"mean": 3.86, "standard_deviation": 0.26, "sites": 6}}], "film": {"cells": 6, "atoms_in_a_cell": {"Nb": 30, "O": 75}, "atoms_of_all_its_cells_by_number_of_bonds_in_r2scan": {"Nb": {"4": 2, "5": 55, "6": 112, "7": 11}, "O": {"1": 3, "2": 316, "3": 127, "4": 4}}, "density_in_r2scan_rvv10_g_per_cm3": 4.32, "static_dielectric_constant_in_r2scan": 28.46, "electronic_dielectric_constant_in_r2scan": 4.97, "gap_in_hse06_ev": 4.31, "gap_in_r2scan_ev": 3.21, "cells_found_to_trap_one_hole_stably_with_nothing_added_in_hse06": "6 of 6", "level_of_that_hole_above_valence_edge_in_hse06_ev": {"mean": 1.13, "standard_deviation": 0.15, "sites": 6}, "cells_found_to_trap_one_electron_stably_with_nothing_added_in_hse06": "6 of 6", "level_of_that_electron_above_valence_edge_in_hse06_ev": {"mean": 3.94, "standard_deviation": 0.12, "sites": 6}}, "notes_on_the_results": {"warnings": ["A later check found that this learned potential's quench tends to leave Nb₂O₅ too open. We haven't tested how that affects the defects."]}, "run_times": ["a batch of r²SCAN relaxations in our DFT code, 74 runs (105 atoms): 14 to 557 s each on 16 vCPUs (AMD EPYC, Intel Xeon).", "a batch of HSE06 relaxations in our DFT code, 33 runs (105 atoms): 55 to 1,028 s each on 16 vCPUs (AMD EPYC).", "a batch of HSE06 single points in our DFT code, 6 runs (105 atoms): 38 to 49 s each on 16 vCPUs (AMD EPYC)."]}